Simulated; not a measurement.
{"material": "amorphous Hf₅₈Si₄₂ oxide", "nominal_atomic_percent": {"Hf": 19.33, "O": 66.67, "Si": 14.0}, "how_its_cells_were_made": "The learned potential PET-MAD-S 1.6 cooled 6 melts of about 100 atoms (starting temperature 4100 to 4500 K) at 90 to 99 K/ps, with its pressure corrected to DFT's, to 45% of their starting temperature, and then to 300 K in a few ps. VASP, in r²SCAN+rVV10 without spin, then relaxed each glass's atoms and volume at 0 K. Springs kept the hot anions from pairing. So fast a quench leaves more disorder than a real glass has, and the composition may really crystallise or unmix.", "cell": "Number 6 of 6. One cell's values scatter about the glass's.", "atoms_in_the_cell": {"Hf": 20, "O": 68, "Si": 14}, "structure": {"method": "A learned potential's quench, last relaxed in r²SCAN+rVV10 by our DFT code.", "cubic_cell_side_angstrom": 10.832, "positions_angstrom": {"Hf": [[0.4, 0.9, 7.11], [10.38, 5.48, 4.38], [6.12, 0.89, 1.04], [2.12, 8.11, 4.27], [3.27, 4.65, 4.12], [2.45, 10.38, 1.37], [6.41, 1.0, 5.28], [7.13, 4.88, 4.7], [0.14, 2.21, 10.78], [3.58, 7.04, 0.77], [5.42, 9.29, 2.89], [3.34, 0.41, 4.77], [2.17, 6.17, 7.03], [10.02, 4.32, 7.44], [8.62, 9.63, 6.79], [5.37, 10.61, 8.25], [6.21, 4.42, 1.56], [8.29, 1.72, 9.17], [0.05, 7.59, 1.73], [9.04, 10.21, 1.47]], "O": [[3.82, 9.35, 4.19], [10.64, 5.55, 2.18], [5.5, 3.99, 7.9], [1.63, 6.67, 0.2], [1.12, 4.28, 3.78], [1.76, 8.63, 2.22], [2.05, 0.8, 3.11], [5.35, 4.77, 3.45], [10.67, 9.81, 6.62], [1.48, 7.98, 6.29], [8.83, 8.14, 5.49], [4.07, 9.1, 8.27], [6.75, 8.34, 3.94], [1.47, 10.0, 4.71], [4.98, 2.69, 1.28], [4.42, 10.65, 1.42], [7.97, 10.77, 5.33], [10.04, 8.26, 8.32], [10.77, 1.2, 5.08], [3.86, 0.71, 9.34], [9.26, 0.68, 7.83], [1.49, 9.98, 8.35], [10.43, 10.77, 2.75], [3.01, 2.98, 10.32], [6.57, 3.05, 5.58], [6.95, 5.94, 0.64], [3.3, 2.77, 7.77], [4.32, 5.0, 0.65], [0.98, 5.16, 8.69], [7.0, 9.56, 7.9], [5.2, 7.62, 10.56], [6.2, 5.76, 6.19], [9.36, 0.88, 10.74], [9.91, 3.06, 9.28], [8.37, 6.25, 3.82], [4.42, 7.71, 2.34], [5.37, 0.56, 3.68], [10.29, 9.03, 0.52], [4.0, 6.18, 7.8], [9.07, 8.42, 2.67], [1.76, 7.69, 8.59], [1.41, 0.82, 0.49], [0.91, 4.28, 0.41], [6.59, 0.69, 9.98], [9.09, 5.88, 8.2], [3.07, 6.48, 5.0], [2.59, 3.51, 2.07], [6.94, 9.89, 1.53], [7.47, 2.99, 0.55], [0.77, 2.97, 6.75], [7.73, 3.77, 2.9], [8.99, 4.4, 5.51], [7.88, 1.21, 2.26], [7.99, 7.76, 9.93], [0.29, 7.32, 3.87], [2.83, 8.99, 10.65], [3.38, 2.58, 4.88], [2.3, 1.04, 6.38], [1.26, 1.66, 8.96], [8.08, 3.39, 7.81], [6.54, 1.52, 7.59], [10.02, 2.79, 1.7], [4.89, 0.18, 6.26], [0.3, 5.62, 6.21], [2.7, 4.43, 6.08], [2.45, 5.89, 2.42], [6.43, 6.14, 8.82], [10.15, 6.41, 10.45]], "Si": [[2.87, 1.94, 9.07], [6.62, 3.1, 7.24], [8.28, 7.89, 4.0], [6.6, 6.92, 10.21], [9.29, 7.09, 9.21], [8.45, 2.69, 1.88], [1.27, 4.7, 2.12], [0.61, 0.34, 3.92], [2.68, 9.02, 9.04], [2.46, 2.81, 6.37], [0.67, 8.72, 7.56], [3.63, 3.51, 0.83], [0.74, 5.59, 10.22], [5.48, 5.62, 7.65]]}}, "density": {"method": "The volume that VASP's r²SCAN+rVV10 gave after the learned potential's quench.", "known_error": "It was 4% from the measured density (root mean square) in 45 oxide glasses and dense films.", "g_per_cm3": 6.6}, "thermal_conductivity": {"method": "Calculated by the harmonic theory of Allen and Feldman, in r²SCAN+rVV10 without spin, by our plane-wave PAW DFT code. That relaxed the cell's atoms again at its volume, to 0.003 eV/Å, and found its force constants by perturbation theory, at 500 eV and Γ. They were interpolated to 4×4×4 wavevectors, with the long-ranged forces of the Born charges. A mode's diffusivity sums its couplings to the others by the heat flux, and we gave that sum's delta function a Gaussian's standard deviation of 1.3 meV, which is four spacings of the lower half of the modes. The modes have Bose–Einstein statistics, and the structure is frozen at every temperature. Anharmonicity, the long free paths of sound waves, any electrons' heat and a film's interfaces are left out.", "known_error": "It usually reads low, and it failed its check on films. For about 55 bulk oxide glasses at room temperature, it gave a median 0.8 of the measured value, and 0.65 to 1.1 for eight in ten. About a quarter of those were measured as diffusivities, which we multiplied by our own heat capacities. For 19 oxide and nitride films the median was 0.8 too, but that range was 0.5 to 1.6, and it predicted the changes between one laboratory's films no better than assuming none. In–Zn and In–Ga–Zn oxides read 0.45 to 0.75, and no oxide of Hf or Zr could be checked. Other temperatures are nearly unchecked, and the cold values can be much lower still, as Si₃N₄'s was at 100 K.", "at_300_k_w_per_m_k": 0.668, "along_x_y_and_z_at_300_k_w_per_m_k": [0.738, 0.625, 0.642], "by_temperature_w_per_m_k": {"100 K": 0.334, "150 K": 0.454, "200 K": 0.546, "250 K": 0.616, "300 K": 0.668, "400 K": 0.739, "500 K": 0.782, "600 K": 0.81}}, "dielectric_response": {"method": "Perturbation theory in r²SCAN+rVV10 by our DFT code, on a shifted 2×2×2 mesh, with the ions' part from the harmonic modes at Γ. One soft mode can dominate that part in a cell.", "known_error": "These weren't themselves checked against measurements. In 356 oxide cells both constants were a median 2% above those of a method in VASP, whose static constant erred by about 25% against measured oxides. That one was 1.6 to 1.8 times too high for five of nine films with much La or Zr, and only 0.4 to 0.6 of the four highest measured constants, those of Nb₂O₅, SrTa₂O₆, LaLuO₃ and a bismuth borate.", "electronic_dielectric_constant": 3.5, "static_dielectric_constant": 11.9, "mean_born_charges_e": {"Hf": 4.8, "O": -2.13, "Si": 3.5}}, "run_times": ["r²SCAN+rVV10 relaxation, perturbation theory with a field and Allen–Feldman sums in our DFT code (102 atoms): 724 s on 16 vCPUs (AMD EPYC)."]}